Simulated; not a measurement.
{"formula": "Cs2LiMnS4", "space_group": "Fddd", "property": "orbital make-up of the electronic states", "method": {"name": "r²SCAN+rVV10, with Löwdin's projections of the states", "program": "our DFT code", "known_error": "In our tests on 61 crystals, our DFT code and VASP agreed within 0.05 eV on a centre and 1 point on a share nine times in ten, but another choice of orbitals often changes a share by 10 to 60% of itself, and typically moves a centre by 0.1 eV, or by 0.3 for an early metal's d and 0.7 for a metal's p."}, "notes": ["Our DFT code projects the states on free atoms' orbitals, made orthogonal by Löwdin's method, and our own script averages over energy, so counts and shares are approximate.", "A shell's centre is the mean energy of the middle 80% of its filled states, over all its element's atoms, and its marks are the means around their 10% and 90% points. Its count includes its share of the bonds, so a formally empty shell has one too.", "Energies are from the valence-band top, and states are counted down to −12 eV, or −17 for Cs 5p and S 3p. A shell may have gaps between its marks, so its centre is a mean and needn't be a level. Weight in a distant band can pull a mark far out, and the centre too.", "The shares of the highest filled and the lowest empty state are means over any states that are degenerate with them. Those within 0.3 eV can differ, since a flatter band nearby can outweigh that state.", "The rest of the states lies in shells that aren't named, such as most elements' outer s, or in no orbital, as between the atoms. Most metals' empty p shells aren't projected on, so their neighbours' counts and shares take in part of that weight.", "The empty d shell of Cs isn't projected on, so the other atoms' shares take in part of that weight.", "These states are calculated without spin–orbit coupling, which would split Cs 5p.", "The remaining notes are on the crystal's structure and ground state.", "Without a U, the gap in r²SCAN+rVV10 of a compound with moments on an open d shell can be several times too narrow.", "r²SCAN+rVV10 can choose the wrong magnetic order, or give one to a crystal that really has none."], "values": {"filled_shells": {"Cs 5p": {"electrons_per_atom": 6.0, "centre_eV": -7.79, "lower_mark_eV": -8.0, "upper_mark_eV": -7.6}, "Mn 3d": {"electrons_per_atom": 5.6, "centre_eV": -2.95, "lower_mark_eV": -4.6, "upper_mark_eV": -0.9}, "S 3p": {"electrons_per_atom": 4.8, "centre_eV": -1.9, "lower_mark_eV": -3.4, "upper_mark_eV": -0.4}}, "shares_within_0.3_eV_of_the_valence_band_top_percent": {"S 3p": 72, "Mn 3d": 24, "the rest": 4}, "shares_within_0.3_eV_of_the_conduction_band_bottom_percent": {"S 3p": 52, "Mn 3d": 39, "the rest": 9}, "shares_of_the_highest_filled_state_percent": {"S 3p": 72, "Mn 3d": 24, "the rest": 3}, "shares_of_the_lowest_empty_state_percent": {"S 3p": 47, "Mn 3d": 40, "the rest": 13}}, "structure": {"origin_choice": 2, "cell": {"a": 5.759, "b": 13.373, "c": 24.083}, "sites": [["Cs", "16g", 0.125, 0.125, 0.3007], ["Li", "8a", 0.125, 0.125, 0.125], ["Mn", "8b", 0.125, 0.125, 0.625], ["S", "32h", 0.0895, 0.2846, 0.825]], "relaxed_in": "r²SCAN+rVV10", "starting_structure": "a calculated one from the Alexandria database"}, "ground_state": {"method": "r²SCAN+rVV10", "program": "our DFT code", "energy_above_hull_meV_per_atom": 92, "magnetic_order": "antiferromagnetic"}, "notes_on_the_results": {"notes": ["The highest energy at which Cs 5p holds most of the states is −7.56 eV, and the next band begins 3.60 eV above that."]}, "run_times": {"this_property": ["Our DFT code, r²SCAN+rVV10 single point with density of states (32 atoms, 36 k-points, 240-point k-mesh for the density of states, spin-polarised): 8.5 min on 16 vCPUs (Intel Xeon)."]}}